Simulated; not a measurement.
{"formula": "MgPd2PtB", "space_group": "P4/mmm", "property": "plasma frequency and Fermi velocity", "method": {"name": "r²SCAN", "program": "The DFT code and BoltzTraP2 26.3.1", "known_error": "In our tests on 28 metals, its plasma frequencies missed the measured ones by 13% in the median and were mostly too high, most of all in the magnets Fe and FeSn, at 1.7 and 2.6 times the measured."}, "notes": ["BoltzTraP2 interpolated the bands from 648 irreducible k-points. The sums over the Fermi surface are at 300 K, without spin–orbit coupling. The plasma frequency is Drude's, unscreened. All electrons are taken to have one mean free path λ, which isn't calculated. Correlations that make electrons heavier are left out."], "structure": {"cell": {"a": 4.188, "c": 4.119}, "sites": [["Mg", "1a", 0, 0, 0], ["Pd", "2e", 0, 0.5, 0.5], ["Pt", "1c", 0.5, 0.5, 0], ["B", "1d", 0.5, 0.5, 0.5]], "relaxed_in": "r²SCAN", "starting_structure": "a calculated one, made by putting other elements into a structure from the Materials Project or the Crystallography Open Database and relaxing it with the learned potential PET-OMat"}, "values": {"plasma_frequency_eV": 4.71, "rms_fermi_velocity_1e5_m_per_s": 4.92, "resistivity_times_mean_free_path_1e-16_ohm_m2": 11.7, "lowest_plasma_frequency_eV": 4.68, "highest_plasma_frequency_eV": 4.73, "resistivity_times_mean_free_path_along_best_axis_1e-16_ohm_m2": 11.2, "resistivity_times_mean_free_path_along_worst_axis_1e-16_ohm_m2": 12.1}, "ground_state": {"method": "r²SCAN", "program": "dft", "energy_above_hull_meV_per_atom": 80, "magnetic_order": "none"}, "notes_on_the_results": {"notes": ["The plasma frequency is 4.73 eV in the ab plane and 4.68 along c, with a root mean square of 4.71. On their own k-mesh, these sums have 0.51 states per eV and atom at the Fermi level.", "The resistivity times λ is 12.1 × 10⁻¹⁶ Ω m² in the ab plane and 11.2 along c, with a harmonic mean of 11.7."]}, "run_times": {"this_property": ["r²SCAN single point with band energies, 4 runs (5 atoms, 588 k-points): from 8 s (bands at 105 k-points) to 16 s (bands at 320 k-points) on 4 vCPUs (AMD EPYC), summing to 48 s.", "r²SCAN single point with band energies (5 atoms, 588 k-points, bands at 648 k-points): 7 s on 16 vCPUs (AMD EPYC).", "BoltzTraP2, band interpolation and Boltzmann transport, 3 runs (5 atoms, 3 bands): from 9 s (105 irreducible k-points) to 9 s (648 irreducible k-points) on 4 vCPUs (AMD EPYC), summing to 27 s.", "Together these used 6.9 vCPU-minutes."]}}